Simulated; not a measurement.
{"formula": "Cr2SiO4", "space_group": "Fddd", "property": "relaxed structure and ground state", "method": {"name": "rVV10", "program": "VASP 6.6.1", "in_general": "The crystal is relaxed with density functional theory in VASP, a plane-wave PAW code, using rVV10, a nonlocal van der Waals functional, with spin. DFT starts from a learned potential's guess (PET-MAD or PET-OMat) where that lies near the starting structure, and from the starting structure too where the guess goes far. A few collinear magnetic orders are tried wherever a moment survives, and the relaxation keeps the starting symmetry unless such an order lowers it. All this is at 0 K, for perfectly ordered crystals, without zero-point energy, spin–orbit coupling or a Hubbard U. VASP gives the energies, forces and stresses, and our own optimiser moves the atoms and the cell, with the stress corrected for the finite cutoff.", "caveats": ["This functional's exchange is a GGA's, which makes a magnetic insulator's gap far too narrow, or closes it. In our test rev-vdW-DF2 gave NiCl₂ 1.0 eV, where HSE06 gave 4.2."]}, "notes": ["This functional's exchange is a GGA's, which makes a magnetic insulator's gap far too narrow, or closes it. In our test rev-vdW-DF2 gave NiCl₂ 1.0 eV, where HSE06 gave 4.2."], "structure": {"origin_choice": 2, "cell": {"a": 5.781, "b": 9.693, "c": 11.109}, "sites": [["Cr", "16f", 0.125, 0.5005, 0.125], ["Si", "8a", 0.125, 0.125, 0.125], ["O", "32h", 0.0459, 0.2697, 0.4506]], "relaxed_in": "rVV10", "starting_structure": "a measured one from the Crystallography Open Database", "before_relaxation": {"space_group": "Fddd", "origin_choice": 2, "cell": {"a": 5.701, "b": 9.585, "c": 11.165}, "sites": [["Cr", "16f", 0.125, 0.4815, 0.125], ["Si", "8a", 0.125, 0.125, 0.125], ["O", "32h", 0.0434, 0.2696, 0.4516]]}}, "values": {"volume_Å3_per_atom": 11.12, "density_g_per_cm3": 4.18, "formation_energy_eV_per_atom": -2.093, "band_gap_eV": 1.75, "least_direct_gap_eV": 1.75, "magnetic_order": "antiferromagnetic", "net_spin_moment_μB_per_formula_unit": 0.0, "largest_atomic_spin_moment_μB": 2.58}, "measured": ["Measured at an unlisted temperature: a = 5.701 Å, b = 9.585 Å and c = 11.165 Å (Miletich et al., Physics and Chemistry of Minerals, 1999; COD 9006641). The relaxed volume is 2.0% larger. In the measured cell, the relaxed fractional coordinates put every atom within 0.19 Å of its measured place."], "notes_on_the_results": {"notes": ["Relaxed Cr₂SiO₄: space group Fddd, 14 atoms in the primitive cell, 11.12 Å³ per atom, 4.18 g/cm³", "Neighbours: Cr has 4 O (2 at 2.00 and 2 at 2.09 Å) and 1 Cr at 2.41 Å [CrO₄ square, angles 80 to 101°]. Si has 4 O at 1.65 Å [SiO₄ tetrahedron, angles 104 to 119°]. O has 1 Si at 1.65 Å and 2 Cr at 2.00 and 2.09 Å. The shortest Cr–Si distance is 3.13 Å and Si–Si 3.96 Å.", "Formation energy: −2.093 eV per atom, from antiferromagnetic bcc Cr (space group Im-3m), Si (space group Fd-3m) and O₂ molecules.", "Magnetism: antiferromagnetic, with no net moment. Spins are opposed in all of the Cr–Cr pairs at 2.41 Å and in all at 3.13 Å. The spins form alternating (011) layers, 1.8 Å apart. The moments within atomic spheres, whose radii are about 0.4 of each atom's shortest bond and so grow with it, are Cr ±2.58 μB.", "This is the lowest state found from 20 collinear starts. On one structure close to the final one, rougher runs with fewer k-points give the states these energies in meV per Cr, by the share of Cr–Cr pairs that are opposed: this order (all at 2.41 Å, all at 3.13 Å and all at 3.78 Å), −392; all at 2.41 Å, half at 3.13 Å and all at 3.78 Å, −382; all at 2.41 Å, half at 3.13 Å and none at 3.78 Å, −379; all at 2.41 Å, 1/4 at 3.13 Å and half at 3.78 Å, −374; parallel, 0. With each relaxed and with the full k-points, this state lies 355 meV per Cr below parallel spins. The list leaves out further states, from −371 up.", "Band gap (rVV10): 1.75 eV, direct, at Γ."]}, "run_times": {"this_calculation": ["VASP, rVV10 single point, 14 runs (14 atoms, spin-polarised): from 81 s (4×4×4 k-mesh, light settings) to 4.0 min (192 k-points) on 16 vCPUs, summing to 31 min.", "VASP, rVV10 single point, 12 runs (28 atoms, spin-polarised): from 3.2 min (48 k-points, light settings) to 15 min (96 k-points) on 32 vCPUs, summing to 60 min.", "The learned potential PET-OMat, finite-difference Hessian to precondition DFT's relaxation, 4 runs: from 9 s (14 atoms) to 12 s (28 atoms) on 4 vCPUs, summing to 40 s.", "VASP, rVV10 relaxation, 2 runs (14 atoms, spin-polarised): 7.6 min (32 k-points, 6 steps) and 11 min (4×4×4 k-mesh, 5 steps) on 16 vCPUs.", "VASP, rVV10 relaxation, 2 runs (28 atoms, spin-polarised): 20 min (18 k-points, 11 steps) and 28 min (16 k-points, 8 steps) on 32 vCPUs (AMD EPYC).", "VASP, rVV10 single point with band energies (14 atoms, 192 k-points, bands at 90 k-points, spin-polarised): 5.6 min on 16 vCPUs (Intel Xeon).", "Together these used 72 vCPU-hours."]}}